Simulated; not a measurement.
{"material": "amorphous Al₅₈La₄₂ oxynitride with 47% N", "nominal_atomic_percent": {"Al": 26.19, "La": 18.97, "N": 25.78, "O": 29.07}, "how_its_cells_were_made": "The learned potential PET-MAD-S 1.6 cooled 6 melts of about 103 atoms (starting temperature 3700 to 3800 K) at 81 to 83 K/ps, with its pressure corrected to DFT's, to 45% of their starting temperature, and then to 300 K in a few ps. VASP, in r²SCAN+rVV10 without spin, then relaxed each glass's atoms and volume at 0 K. Springs kept the hot anions from pairing. So fast a quench leaves more disorder than a real glass has, and the composition may really crystallise or unmix.", "cell": "Number 3 of 6. One cell's values scatter about the glass's.", "atoms_in_the_cell": {"Al": 27, "La": 20, "N": 27, "O": 30}, "structure": {"method": "A learned potential's quench, last relaxed in r²SCAN+rVV10 by our DFT code.", "cubic_cell_side_angstrom": 11.469, "positions_angstrom": {"Al": [[7.98, 4.68, 5.85], [5.11, 7.51, 10.71], [3.07, 1.59, 6.21], [7.47, 2.58, 0.26], [10.02, 3.39, 10.47], [3.82, 10.12, 0.38], [3.34, 3.95, 4.62], [10.08, 1.32, 1.79], [6.71, 11.31, 1.32], [3.01, 6.9, 4.52], [6.6, 10.33, 10.49], [10.59, 6.47, 7.3], [1.09, 4.52, 5.78], [6.07, 5.39, 0.24], [8.68, 8.76, 0.55], [3.35, 5.19, 1.82], [10.15, 4.05, 3.59], [9.11, 5.48, 0.79], [2.17, 6.29, 7.29], [2.02, 7.62, 0.31], [11.03, 9.52, 1.19], [1.38, 2.6, 3.24], [10.44, 7.25, 10.4], [0.77, 8.47, 5.73], [8.54, 10.19, 3.22], [5.71, 2.92, 6.07], [6.08, 9.39, 8.29]], "La": [[8.94, 9.37, 7.19], [4.66, 4.05, 9.0], [3.35, 9.87, 6.19], [5.23, 8.4, 2.72], [1.28, 4.95, 10.06], [7.54, 1.85, 8.17], [8.09, 5.68, 9.06], [0.28, 1.5, 7.84], [9.52, 11.36, 10.25], [5.62, 6.57, 6.34], [0.53, 6.32, 2.51], [4.31, 2.03, 0.96], [9.04, 7.16, 4.35], [4.3, 0.65, 9.18], [1.76, 9.33, 9.28], [6.86, 4.19, 3.05], [9.21, 1.3, 5.02], [5.54, 0.67, 3.93], [1.84, 10.71, 3.07], [1.21, 1.25, 11.38]], "N": [[1.87, 2.8, 5.3], [0.57, 5.31, 7.38], [1.02, 8.59, 1.54], [6.88, 8.33, 7.09], [5.76, 5.89, 9.97], [8.72, 3.51, 4.64], [4.5, 2.2, 7.26], [9.82, 7.41, 8.7], [7.14, 10.91, 8.82], [5.0, 3.24, 4.4], [6.76, 10.31, 2.92], [6.67, 4.19, 7.09], [3.52, 8.42, 11.07], [3.83, 10.15, 2.24], [6.62, 1.7, 1.75], [2.86, 5.46, 5.66], [7.59, 4.44, 0.58], [10.37, 5.2, 10.89], [9.62, 5.55, 2.55], [7.1, 5.99, 4.67], [2.07, 5.81, 0.72], [5.31, 11.18, 11.46], [9.34, 1.99, 0.15], [11.0, 2.52, 2.89], [7.93, 10.36, 0.25], [1.93, 8.12, 7.15], [2.24, 1.45, 2.07]], "O": [[8.97, 3.39, 9.06], [2.33, 0.52, 7.49], [4.81, 4.44, 1.17], [10.66, 7.81, 6.06], [3.14, 2.59, 10.38], [0.21, 11.26, 9.41], [9.49, 9.0, 2.17], [3.09, 5.68, 8.65], [0.13, 2.76, 9.86], [5.84, 7.06, 0.88], [4.26, 8.06, 4.98], [6.91, 1.49, 5.75], [6.33, 2.39, 10.28], [3.51, 0.38, 4.96], [9.63, 0.7, 7.37], [9.17, 0.33, 2.94], [11.44, 4.91, 4.48], [6.17, 8.7, 9.96], [3.73, 6.42, 3.01], [4.37, 9.93, 8.25], [1.06, 10.14, 5.32], [8.74, 7.1, 0.04], [8.92, 9.72, 4.86], [2.68, 11.08, 10.8], [1.43, 7.6, 4.32], [9.12, 5.72, 6.64], [11.07, 11.32, 1.14], [0.81, 7.42, 10.35], [2.47, 4.1, 3.0], [10.26, 9.06, 11.11]]}}, "density": {"method": "The volume that VASP's r²SCAN+rVV10 gave after the learned potential's quench.", "known_error": "It was 4% from the measured density (root mean square) in 45 oxide glasses and dense films.", "g_per_cm3": 4.8}, "thermal_conductivity": {"method": "Calculated by the harmonic theory of Allen and Feldman, in r²SCAN+rVV10 without spin, by our plane-wave PAW DFT code. That relaxed the cell's atoms again at its volume, to 0.003 eV/Å, and found its force constants by perturbation theory, at 500 eV and Γ. They were interpolated to 4×4×4 wavevectors, with the long-ranged forces of the Born charges. A mode's diffusivity sums its couplings to the others by the heat flux, and we gave that sum's delta function a Gaussian's standard deviation of 1.2 meV, which is four spacings of the lower half of the modes. The modes have Bose–Einstein statistics, and the structure is frozen at every temperature. Anharmonicity, the long free paths of sound waves, any electrons' heat and a film's interfaces are left out.", "known_error": "It usually reads low, and it failed its check on films. For about 55 bulk oxide glasses at room temperature, it gave a median 0.8 of the measured value, and 0.65 to 1.1 for eight in ten. About a quarter of those were measured as diffusivities, which we multiplied by our own heat capacities. For 19 oxide and nitride films the median was 0.8 too, but that range was 0.5 to 1.6, and it predicted the changes between one laboratory's films no better than assuming none. In–Zn and In–Ga–Zn oxides read 0.45 to 0.75, and no oxide of Hf or Zr could be checked. Other temperatures are nearly unchecked, and the cold values can be much lower still, as Si₃N₄'s was at 100 K.", "at_300_k_w_per_m_k": 0.742, "along_x_y_and_z_at_300_k_w_per_m_k": [0.797, 0.718, 0.711], "by_temperature_w_per_m_k": {"100 K": 0.341, "150 K": 0.491, "200 K": 0.603, "250 K": 0.684, "300 K": 0.742, "400 K": 0.815, "500 K": 0.855, "600 K": 0.88}}, "dielectric_response": {"method": "Perturbation theory in r²SCAN+rVV10 by our DFT code, on a shifted 2×2×2 mesh, with the ions' part from the harmonic modes at Γ. One soft mode can dominate that part in a cell.", "known_error": "These weren't themselves checked against measurements. In 356 oxide cells both constants were a median 2% above those of a method in VASP, whose static constant erred by about 25% against measured oxides. That one was 1.6 to 1.8 times too high for five of nine films with much La or Zr, and only 0.4 to 0.6 of the four highest measured constants, those of Nb₂O₅, SrTa₂O₆, LaLuO₃ and a bismuth borate.", "electronic_dielectric_constant": 4.53, "static_dielectric_constant": 17.5, "mean_born_charges_e": {"Al": 2.52, "La": 3.95, "N": -2.78, "O": -2.4}}, "run_times": ["r²SCAN+rVV10 relaxation, perturbation theory with a field and Allen–Feldman sums in our DFT code (104 atoms): 572 s on 16 vCPUs (AMD EPYC)."]}